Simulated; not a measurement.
{"formula": "La2Pt8Sb", "space_group": "Amm2", "property": "optical response and colour of a metal", "method": {"name": "r²SCAN", "program": "dft", "known_error": "In our tests on 21 metals, its reflectance near 633 nm missed the measured one by 4 percentage points in the median, but by 19 to 28 in copper, TiN and AuAl₂, and in an earlier test by 38 in VN."}, "notes": ["The spectrum is that of independent particles, without local fields or spin–orbit coupling. The free electrons' damping isn't calculated, but taken as 0.1 eV. The transitions between bands are smeared by 0.1 eV, and their lifetimes, which would smooth peaks and dips, are left out.", "A reflectance is a flat surface's at normal incidence, and the colour is that of its mirror reflection in daylight. They and ε are means over polarisations. The film is free-standing and has that mean ε, and the sunlight is AM1.5G. The sphere is far smaller than the wavelength, and a value for a range is a mean over photon energy.", "r²SCAN misplaces the f levels of La, so the transitions from or to them are unreliable.", "The lowest plasmon is taken as the first energy at which ε₁ rises through zero with an ε₂ under 2, or under 5 if that zero is sharp. The strongest peak of energy loss can lie far higher. Over 8 eV ε₁ often grazes zero, so the plasmon can be many eV wide, and another zero could have counted. Its energy hasn't been tested against measurement."], "structure": {"cell": {"a": 4.325, "b": 18.066, "c": 5.603}, "sites": [["La", "4d", 0, 0.1289, 0], ["Pt", "2a", 0, 0, 0.447], ["Pt", "2b", 0.5, 0, 0.1474], ["Pt", "4d", 0, 0.2042, 0.4848], ["Pt", "4e", 0.5, 0.118, 0.462], ["Pt", "4e", 0.5, 0.2487, 0.7306], ["Sb", "2b", 0.5, 0, 0.7097]], "relaxed_in": "r²SCAN", "starting_structure": "a calculated one from the Open Quantum Materials Database"}, "values": {"unscreened_plasma_energy_of_free_electrons_eV": 3.33, "least_unscreened_plasma_energy_over_polarisations_eV": 2.62, "polarisation_of_plasmon_and_onset": "along a", "lowest_plasmon_eV": 12.08, "interband_onset_eV": null, "reflectance_percent": {"450 nm": 51, "550 nm": 55, "633 nm": 59, "650 nm": 60}, "permittivity_at_633_nm": {"ε1": -4.9, "ε2": 20}, "interband_ε2": {"0.5 eV": 62, "0.75 eV": 55, "1 eV": 44, "1.25 eV": 38, "1.5 eV": 32, "2 eV": 20, "3 eV": 13, "5 eV": 7.3}, "plasmonic_quality_−ε1/ε2_at_633_nm": 0.24, "colour_CIELAB": {"L*": 79, "a*": 2, "b*": 4, "C*": 5}, "sunlight_absorbed_by_an_opaque_piece_percent": 39, "daylight_through_a_10_nm_film_percent": 25, "width_of_hyperbolic_range_eV": 0.0, "absorption_of_a_small_sphere_in_water_um2_per_um3": {"400 to 700 nm": 16, "700 to 1350 nm": 4.3}, "mean_interband_ε2_from_800_to_2500_nm": 45}, "ground_state": {"method": "r²SCAN", "program": "dft", "energy_above_hull_meV_per_atom": 6, "magnetic_order": "none"}, "notes_on_the_results": {"notes": ["The free electrons' plasma energy is 3.33 eV (3.9 along a, 2.6 along b and 3.3 along c). The plasmon is given for light polarised along a, where the crystal conducts best. That polarisation's ε₁ first rises through zero at 6.48 eV, but with an ε₂ of 4.6 that is too damped to count as a plasmon. With such a loss a zero counts only if its width is under a fifth of its energy, and this one's width is 3.74 eV. The lowest zero that is sharp, or has little loss, is the plasmon at 12.08 eV.", "For light polarised along a, the ε₂ of the transitions between bands is already over 1 at 0.3 eV, the lowest energy that is looked at, so no onset is given. A clear window, in which it stays under 1 just above the plasmon, is looked for only where the plasmon lies under 5 eV.", "At 633 nm, depending on the polarisation, it reflects 63% along a, 60% along b and 55% along c, a contrast of 8 points.", "The absorption of a small sphere of it in water has no strong, clear peak between 0.5 and 5 eV, but rises to 68 μm² per μm³ by 5 eV. The sphere's plasmon needs ε₁ near −3.5 and a small ε₂.", "From 7.15 eV to 8 eV, the highest that is looked at, ε₁ is negative for one polarisation and positive for another, and that is the widest of several such stretches. But to count as hyperbolic it has to be larger in size than ε₂ in both, and no such range is 0.05 eV wide. Within that stretch it comes nearest at 7.84 eV, where ε is 0.32 + 4.3i along a, −0.59 + 4.1i along b and −1.1 + 4.7i along c."]}, "run_times": {"this_property": ["r²SCAN single point with independent-particle optics (11 atoms, 270 k-points, 135-point k-mesh for the optics, 220 bands, k·p interpolation between the k-points): 3.2 min on 4 vCPUs (AMD EPYC)."]}}